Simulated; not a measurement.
{"formula": "La2NiMnO6", "space_group": "R-3", "property": "refractive index and optical absorption", "method": {"name": "r²SCAN+U by independent particles, moved to HSE06's gap, without excitons, local fields, phonons or spin–orbit coupling", "program": "dft", "known_error": "We have no test on magnets, and in our tests on 54 other crystals with direct gaps over 1.2 eV, it missed the refractive index measured below the gap by 3% on average."}, "notes": ["In a magnet one shift for all transitions is crude, and those within an ion's own shell, which colour many such crystals, are missing. r²SCAN+U misplaces the f levels of La, so the transitions from or to them are unreliable.", "The onsets share the error of HSE06's gap. In our tests on 44 magnetic insulators of 3d metals, HSE06 missed the measured gap, mostly an edge of absorption, by 0.7 eV on average, and was usually too wide.", "Coordinates of k are in the reciprocal axes of the conventional cell.", "The remaining notes are on the crystal's structure and ground state.", "In our tests on oxides, the gap in r²SCAN with a U missed measured ones by 0.5 eV on average, and was about as often too wide as too narrow.", "r²SCAN+U can choose the wrong magnetic order, or give one to a crystal that really has none."], "caution": "Some of these results are doubtful; see the notes after them.", "values": {"refractive_index_at_long_wavelengths": 2.38, "electronic_permittivity": 5.68, "refractive_index_at_589_nm": 2.53, "refractive_index_at_589_nm_by_polarisation": {"across c": 2.55, "along c": 2.5}, "birefringence_at_long_wavelengths": 0.044, "birefringence_at_589_nm": 0.047, "abbe_number": 11, "onset_of_direct_absorption_at_1_per_μm_eV": 3.35, "onset_above_band_gap_eV": 0.64, "onset_of_direct_absorption_at_10_per_μm_eV": 3.39, "direct_absorption_at_589_nm_per_μm": 0, "efficiency_of_an_ideal_solar_cell_0.5_μm_thick_by_direct_absorption_percent": 1.5}, "structure": {"cell": {"a": 5.521, "c": 13.228}, "sites": [["La", "6c", 0, 0, 0.2501], ["Ni", "3a", 0, 0, 0], ["Mn", "3b", 0, 0, 0.5], ["O", "18f", 0.0127, 0.4462, 0.2483]], "relaxed_in": "r²SCAN+U (U = 2.4 eV on Ni and 1.7 eV on Mn)", "starting_structure": "a calculated one from the Open Quantum Materials Database"}, "ground_state": {"method": "r²SCAN+U", "program": "dft", "energy_above_hull_meV_per_atom": 0, "magnetic_order": "ferromagnetic"}, "notes_on_the_results": {"notes": ["Every transition is moved up by 0.97 eV, which makes the least direct gap 3.35 eV, as in HSE06. The band gap in HSE06 is 2.71 eV, and without phonons nothing is absorbed between the two.", "The transition across r²SCAN+U's least direct gap, at the zone-boundary point k = (0.5, 0, 0.5), is allowed: its Kane energy 2|p|²/m is 1.1 eV, as a mean over polarisations (1.6 across c and 0.07 along c). Another strong transition lies only 0.10 eV higher, and isn't counted.", "The polarisations' onsets lie close together: their spread, from where one reaches 1 per μm to where all do, is 0.01 eV.", "Up to 10 eV, the mean ε₂, smoothed, has peaks of 7.9 at 3.5 eV and 4.5 at 7.3 eV.", "Sunlight (AM1.5G) offers 3.9 mA/cm² above the band gap of 2.71 eV, of which a film 500 nm thick on a mirror, with no reflection at its front, absorbs 0.7. With only the radiative loss of a perfect absorber with that gap, a film's efficiency would be 1.5%. That counts only direct absorption. With so indirect a gap a real film also absorbs with a phonon's help, as silicon does, and could be far more efficient."]}, "run_times": {"this_property": ["HSE06 single point with band energies (10 atoms, 4×4×4 k-mesh, bands at 2 k-points, spin-polarised): 59 s on 16 vCPUs (Intel Xeon).", "r²SCAN+U single point with independent-particle optics, 2 runs (10 atoms, 8×8×8 k-mesh, spin-polarised): 37 s (1 k-point for the optics, 49 empty bands) and 3.4 min (62 empty bands) on 16 vCPUs (AMD EPYC).", "Together these used 79 vCPU-minutes."]}}